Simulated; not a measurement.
{"formula": "Cr2GaC", "space_group": "P6_3/mmc", "property": "relaxed structure and ground state", "method": {"name": "BEEF-vdW", "program": "VASP 6.6.1", "in_general": "The crystal is relaxed with density functional theory in VASP, a plane-wave PAW code, using BEEF-vdW, a nonlocal van der Waals functional that was trained on molecules, solids and surfaces, with spin. DFT starts from a learned potential's guess (PET-MAD or PET-OMat) where that lies near the starting structure, and from the starting structure too where the guess goes far. A few collinear magnetic orders are tried wherever a moment survives, and the relaxation keeps the starting symmetry unless such an order lowers it. All this is at 0 K, for perfectly ordered crystals, without zero-point energy, spin–orbit coupling or a Hubbard U. VASP gives the energies, forces and stresses, and our own optimiser moves the atoms and the cell, with the stress corrected for the finite cutoff."}, "values": {"volume_Å3_per_atom": 11.36, "density_g_per_cm3": 6.79, "formation_energy_eV_per_atom": -0.097, "band_gap_eV": 0.0, "magnetic_order": "antiferromagnetic", "net_spin_moment_μB_per_formula_unit": 0.0, "largest_atomic_spin_moment_μB": 0.88}, "structure": {"cell": {"a": 2.886, "c": 12.595}, "sites": [["Cr", "4f", "1/3", "2/3", 0.5847], ["Ga", "2c", "1/3", "2/3", 0.25], ["C", "2a", 0, 0, 0]], "relaxed_in": "BEEF-vdW", "starting_structure": "a calculated one from the Materials Project", "before_relaxation": {"space_group": "P6_3/mmc", "cell": {"a": 2.843, "c": 12.421}, "sites": [["Cr", "4f", "1/3", "2/3", 0.5855], ["Ga", "2c", "1/3", "2/3", 0.25], ["C", "2a", 0, 0, 0]]}}, "notes_on_the_results": {"notes": ["Relaxed Cr₂GaC: space group P6_3/mmc, 8 atoms in the primitive cell, 11.36 Å³ per atom, 6.79 g/cm³", "Neighbours: Cr has 3 C at 1.98 Å, 3 Ga at 2.67 Å and 9 Cr (3 at 2.71 and 6 at 2.89 Å). Ga has 6 Cr at 2.67 Å and 6 Ga at 2.89 Å [anticuboctahedron]. C has 6 Cr at 1.98 Å [CCr₆ octahedron, angles 86 to 94°].", "Formation energy: −0.097 eV per atom, from antiferromagnetic bcc Cr (space group Im-3m), α-Ga (space group Cmce) and graphite (space group P6_3/mmc).", "Magnetism: antiferromagnetic, with no net moment. Spins are opposed in 2/3 of the Cr–Cr pairs at 2.71 Å and in 2/3 at 2.89 Å. The spins form alternating (110) layers, 1.4 Å apart. The moments within atomic spheres, whose radii are about 0.4 of each atom's shortest bond and so grow with it, are Cr ±0.88, C ±0.05 μB.", "This is the lowest state found from 16 collinear starts. On the structure relaxed from parallel spins, rougher runs with fewer k-points give the states these energies in meV per Cr, by the share of Cr–Cr pairs that are opposed: this order (2/3 at 2.69 Å), −16.3; 1/3 at 2.69 Å (0.5 μB on Cr), −4.6; no moments, 0. With each relaxed and with the full k-points, this state lies 23 meV per Cr below the state without moments.", "This order strains the crystal by up to 0.2% and shifts atoms by up to 0.02 Å, which is averaged out in the structure above.", "Band gap (BEEF-vdW): none, so it is a metal. The density of states at the Fermi level, averaged over about 0.1 eV, is 0.78 per eV per atom."]}, "run_times": {"this_calculation": ["VASP, BEEF-vdW single point, 15 runs (8 atoms): from 31 s (363 k-points, light settings) to 8.8 min (363 k-points, spin-polarised, light settings) on 16 vCPUs, summing to 30 min.", "VASP, BEEF-vdW single point, 8 runs (16 atoms): from 2.0 min (216 k-points, light settings) to 9.3 min (392 k-points, spin-polarised) on 32 vCPUs, summing to 38 min.", "The learned potential PET-OMat, finite-difference Hessian to precondition DFT's relaxation, 10 runs: from 13 s to 16 s (both of those: 8 atoms) on 4 vCPUs (AMD EPYC), summing to 2.4 min.", "VASP, BEEF-vdW relaxation, 7 runs (8 atoms): from 3.3 min (784 k-points, 3 steps) to 19 min (300 k-points, spin-polarised, 6 steps) on 16 vCPUs, summing to 74 min.", "VASP, BEEF-vdW relaxation, 3 runs (16 atoms, spin-polarised): from 11 min (108 k-points, 4 steps) to 16 min (100 k-points, 7 steps) on 32 vCPUs (AMD EPYC), summing to 43 min.", "VASP, BEEF-vdW single point with band energies (16 atoms, 294 k-points, bands at 142 k-points, spin-polarised): 22 min on 32 vCPUs (AMD EPYC).", "Together these used 83 vCPU-hours."]}}